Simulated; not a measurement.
{"formula": "EuOs4Sb12", "space_group": "Im-3", "property": "the elastic constants, and the bulk, shear and Young's moduli, in a hybrid", "method": {"name": "small strains in a hybrid, starting from the crystal as relaxed in B3LYP", "program": "dft", "run_in": "B3LYP", "as_run": ["The DFT code strained the relaxed crystal in B3LYP. Its stresses aren't corrected for its coarse k-mesh, since we make no such correction for a magnetic insulator."], "in_general": "The crystal is strained slightly along each independent direction, in the hybrid that relaxed it and its own magnetic order. Each cell's atoms are relaxed on a coarse k-mesh, and r²SCAN's change of stress on a fine one corrects for that, except in a magnetic or correlated insulator, or where a strain nearly closes r²SCAN's gap. The moduli are Hill's means at 0 K. The DFT code relaxes the crystal and each strained cell's atoms, and gives the stresses. Our own scripts combine them and fit the constants."}, "notes": ["The DFT code strained the relaxed crystal in B3LYP. Its stresses aren't corrected for its coarse k-mesh, since we make no such correction for a magnetic insulator."], "values": {"bulk_modulus_in_GPa": 97, "shear_modulus_in_GPa": 58, "Young's_modulus_in_GPa": 145}, "structure": {"cell": {"a": 9.48}, "sites": [["Eu", "2a", 0, 0, 0], ["Os", "8c", 0.25, 0.25, 0.25], ["Sb", "24g", 0, 0.1572, 0.3428]], "relaxed_in": "B3LYP", "starting_structure": "a calculated one from the Materials Project"}, "notes_on_the_results": {"notes": ["Elastic constants in GPa (atoms relaxed under strains of about 1%): C₁₁ = 200, C₁₂ = 45.8, C₄₄ = 47.6.", "A polycrystal, by Hill's mean: bulk modulus 97.1 GPa, shear modulus 57.8 GPa, Young's modulus 145 GPa, Poisson's ratio 0.25."]}, "run_times": {"this_calculation": ["B3LYP relaxation in a fixed cell for the elastic constants, 3 runs (34 atoms, 4 k-points, spin-polarised): from 43 s (3 steps) to 3.2 min (5 steps) on 32 vCPUs (AMD EPYC), summing to 5.3 min."]}}